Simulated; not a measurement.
{"molecule": "RuCp(SiH3)(CO)2", "what": "How dicarbonyl(cyclopentadienyl)(silyl)ruthenium ionises, takes up an electron and breaks into ions, in the gas", "formula": "C7H8O2RuSi", "ligands": {"Cp": "cyclopentadienyl", "SiH3": "silyl", "CO": "carbonyl"}, "about": "Each species is calculated as one molecule in vacuum, in its lowest form found. Molecules are chosen to fill series, and some have never been made.", "series": ["The ions of RuCp(CO)2X, in the gas", "Ions by the loss of Cp from RuCp(CO)2X, in the gas", "Ions by the loss of X from RuCp(CO)2X, in the gas", "Ions by the loss of CO from RuCp(CO)2X, in the gas"], "method": {"program": "PySCF 2.15.1, with density fitting. Our own code converges most of its orbitals, by direct minimisation, moves the atoms, and does some of its sums in a faster order.", "structures": "Relaxed in ωB97X-D3(BJ) and def2-TZVP (def2-SVP on C and H past 12 atoms), with core potentials beyond Kr, and with diffuse s and p functions for an anion. Differences of its forces gave the harmonic vibrations. Hirshfeld's charges and spins rest on spherical, spin-restricted Hartree–Fock atoms in their ground configurations, with fractional fillings.", "search": "A neutral's shapes, conformers and spins were searched with the learned potential OrbMol-v2, and then with DFT. Each ion was relaxed in its likely spins, first in def2-SVP, from the neutral's structure, from forms that the potential proposed and, with up to 8 atoms, from stretched and bent ones. It's the lowest form that any start reached, even if its bonds changed. Other isomers weren't searched for, and may lie lower. For Ru(SiH3)(CO)2⁺, Ru(SiH3)(CO)2⁻ and RuCp(SiH3)(CO)⁻, a low form with other bonds that the search had passed over was then tried in ωB97M-V. Whatever its spin, such a further form is given only if, with the shared terms, it's over 0.05 eV below the first in ωB97M-V, and below it in another functional too.", "energies": "Differences of single points on those structures, with all electrons and scalar relativity (X2C), in x2c-TZVPPall with diffuse s, p and d functions (on H, x2c-TZVPall with a diffuse s). Each electronic state is the lowest found in ωB97X-D3(BJ), and the other methods start from it. Open shells are unrestricted, and so is a singlet where that was found to lower it. The main method is ωB97M-V, whose VV10 term is added after convergence, and B2GP-PLYP is a double hybrid. Each species has the spin that is lowest in ωB97M-V, unless all three other functionals put another lower. PBE0, and r²SCAN more so, tend to spread a hole or an extra electron too widely, which makes such ions too stable. An anion counts only if it holds its electron, in ωB97M-V and at its own structure, since the energy of one that doesn't depends on the basis.", "shared_terms": "Every method's value includes the same spin–orbit shift, from two-component X2C with Boettger's screening, in a split-valence basis, with 30% exact and 70% non-collinear Slater exchange, whose spin part is scaled where a transition metal's spin would otherwise change. In tests that scaling itself lowered a state by up to 0.14 eV (2% of an ionisation energy), and which states had it isn't recorded. The shift can also miss much of a degenerate level's lowering, which matters most in small radicals of heavy metals. Adiabatic values and thresholds are for 0 K, with the same unscaled zero-point energies. Vertical ones have none. An affinity is positive where the anion lies below the neutral.", "neutrals_whose_search_was_refined_in_PBE0-D3(BJ)_in_dft": ["RuCp(SiH3)(CO)2", "Ru(SiH3)(CO)2", "Cp", "RuCp(CO)2", "SiH3", "RuCp(SiH3)(CO)", "CO"]}, "checks_against_measurements": ["On 24 measured vertical ionisation energies of transition metals' compounds (d⁰ and d¹⁰ halides and oxides, metallocenes and two carbonyls), ωB97M-V is off by a mean of 0.22 eV (2.3%), which passes the limit of 5% that was set beforehand, as do its trends. It had no case like this one, so this counts as unchecked.", "On 23 measured adiabatic ionisation energies of transition metals' compounds (small oxides, carbonyls, Cp compounds and three monofluorides), ωB97M-V is off by a mean of 0.22 eV (2.9%), which passes the limit of 5% that was set beforehand, as do its trends. It had no case like this one, so this counts as unchecked.", "On 36 measured adiabatic electron affinities of transition metals' compounds (mostly oxides and carbonyls, with only two halides), ωB97M-V is off by a mean of 0.20 eV (9.8%), which passes the limit of 12% that was set beforehand, as do its trends. It had no case like this one, so this counts as unchecked.", "On 14 measured vertical detachment energies (two thirds of them of metal halides' closed-shell anions), ωB97M-V is off by a mean of 0.13 eV (2.7%), but that is too few to judge. It gave no value for 1 more. Its mean signed error is -2.0%, and its largest is 0.22 eV. Its differences between related molecules are 17% off, and 5 of the 5 that are clearly not zero have the right sign. The other methods' mean errors are PBE0-D3(BJ) 11.1% on 14, r²SCAN-D4 15.0% on 14, B2GP-PLYP-D3(BJ) 5.4% on 14, CCSD(T) 1.2% on 14.", "On 16 measured thresholds of dissociative ionisation (of halomethanes, three hydrides and three carbonyls), ωB97M-V is off by a mean of 0.25 eV (2.1%), which passes the limit of 3% that was set beforehand, as do its trends. It had no case like this one, so this counts as unchecked.", "Vertical affinities and the other thresholds have no check of their own."], "check_of_the_search": "120 of these molecules, of up to 25 atoms, were drawn at random and calculated again from other starts, with twice the search. Of 63 main-group ones, 59 kept their ionisation energies and adiabatic affinity within 0.05 eV (about 0.5% of an ionisation energy), and in 1 a value changed by over 0.2 eV or only one search found the ion. Of 57 with a transition metal, 54 kept their ionisation energies and adiabatic affinity within 0.05 eV (about 0.5% of an ionisation energy), and in none a value changed by over 0.2 eV or only one search found the ion.", "check_in_a_second_code": "Psi4 1.11 repeated ωB97M-V's single points for 56 small molecules drawn at random, from its own first guess and with no search for the electronic state. Of 99 adiabatic ionisation energies and affinities, 88 agree within 0.02 eV (about 0.2% of an ionisation energy, or 1% of an affinity), and 9 differ by over 0.1 eV. In 8 of those Psi4's total energies are the higher, as they would be if it stopped in a higher state. The median difference is 0.3 meV. ", "doubts": ["Some of these results are doubtful; see the notes after them."], "ionisation": {"vertical_ionisation_energy": {"eV": {"ωB97M-V": 8.38, "PBE0-D3(BJ)": 8.33, "r²SCAN-D4": 8.27, "B2GP-PLYP-D3(BJ)": 8.5}, "agreement": "They agree on its sign, and span 0.23 eV (3% of ωB97M-V's).", "of_which_eV": {"spin–orbit": 0.0}}, "adiabatic_ionisation_energy": {"eV": {"ωB97M-V": 7.78, "PBE0-D3(BJ)": 7.83, "r²SCAN-D4": 7.88, "B2GP-PLYP-D3(BJ)": 8.0}, "agreement": "They agree on its sign, and span 0.22 eV (3% of ωB97M-V's).", "of_which_eV": {"zero-point": 0.01, "spin–orbit": 0.0}}, "the_ion's_relaxation_from_the_neutral's_structure_in_ωB97M-V_eV": -0.62, "the_orbital_that_is_emptied_in_ωB97M-V": {"percent_on": {"Ru 4d": 38, "C 2p": 36, "O 2p": 12, "Si 3p": 8}, "rms_radius_Å": 2.0, "without_that_electron_it_is_a": "doublet"}}, "attachment": {"adiabatic_electron_affinity": {"of_which_eV": {"zero-point": 0.13, "spin–orbit": 0.0}}, "anion's_vertical_detachment_energy": {"eV": {"ωB97M-V": 1.37, "PBE0-D3(BJ)": 1.45, "r²SCAN-D4": 1.49, "B2GP-PLYP-D3(BJ)": 1.43}, "agreement": "They agree on its sign, and span 0.12 eV (9% of ωB97M-V's).", "of_which_eV": {"spin–orbit": 0.0}}, "the_extra_electron's_orbital_in_the_relaxed_anion_in_ωB97M-V": {"percent_on": {"C 2p": 37, "Ru 4d": 32, "O 2p": 11, "C 2s": 10, "beyond the free atoms' filled and partly filled shells": 6}, "rms_radius_Å": 2.2, "without_that_electron_it_is_a": "singlet"}, "notes": ["At the neutral's structure, RuCp(SiH3)(CO)2⁻ isn't bound in these calculations, so no vertical affinity is given.", "With its dipole of 4.1 D in ωB97M-V, the neutral may hold an electron very weakly at its own structure, farther out than these bases reach."]}, "breaking": {"a_threshold_is": "The least energy that an electron has to bring, for two parts at rest in their lowest forms. An ion can appear later than that, since no barrier or rate of breaking is calculated, and attachment happens only at the molecule's resonances, which aren't calculated either. A negative threshold means that the step gives out energy. To break a bond into neutrals or an ion pair, an electron usually has to excite the molecule first, which can take several eV more than the energy given. Only the breaks that are listed were calculated, and another, such as one within a ligand or the loss of H2 or HX, may need less.", "breaks": [{"parts": [{"species": "Ru(SiH3)(CO)2", "name": "dicarbonyl(silyl)ruthenium", "spins": {"Ru(SiH3)(CO)2": "doublet", "Ru(SiH3)(CO)2⁺": "singlet", "Ru(SiH3)(CO)2⁻": "singlet"}, "in_ωB97M-V_eV": {"adiabatic ionisation energy, to Ru(SiH3)(CO)2⁺ (rearranged)": 6.97, "adiabatic electron affinity, to Ru(SiH3)(CO)2⁻ (rearranged)": 1.88}, "notes": ["Ru(SiH3)(CO)2⁺ has 1 stretched or broken Si–H bond (2.32 Å) and 1 new Ru–H contact at a bonding distance (1.55 Å).", "In the search's def2-SVP, the lowest form with the neutral's bonds is a singlet 0.2 eV higher, which may not be a minimum.", "Ru(SiH3)(CO)2⁻ has 1 new Ru–H contact at a bonding distance (1.91 Å).", "In ωB97M-V a singlet form of Ru(SiH3)(CO)2⁻ with the neutral's bonds lies 0.06 eV higher at 0 K, and gives an affinity of 1.82 eV."]}, {"species": "Cp", "name": "cyclopentadienyl radical", "spins": {"Cp": "doublet", "Cp⁺": "triplet", "Cp⁻": "singlet"}, "in_ωB97M-V_eV": {"adiabatic ionisation energy": 8.32, "adiabatic electron affinity": 1.78}}], "thresholds": [{"bond dissociation energy at 0 K": "RuCp(SiH3)(CO)2 → Ru(SiH3)(CO)2 + Cp", "eV": {"ωB97M-V": 4.6, "PBE0-D3(BJ)": 4.54, "r²SCAN-D4": 4.5, "B2GP-PLYP-D3(BJ)": 5.05}, "agreement": "They agree on its sign, and span 0.55 eV (12% of ωB97M-V's).", "of_which_eV": {"zero-point": -0.25, "spin–orbit": -0.01}}, {"dissociative ionisation": "e⁻ + RuCp(SiH3)(CO)2 → Ru(SiH3)(CO)2⁺ (rearranged) + Cp + 2 e⁻", "eV": {"ωB97M-V": 11.57, "PBE0-D3(BJ)": 11.69, "r²SCAN-D4": 11.64, "B2GP-PLYP-D3(BJ)": 11.94}, "agreement": "They agree on its sign, and span 0.37 eV (3% of ωB97M-V's).", "of_which_eV": {"zero-point": -0.24, "spin–orbit": 0.0}, "dissociation_energy_of_RuCp(SiH3)(CO)2⁺_into_these_in_ωB97M-V_eV": 3.79}, {"dissociative ionisation": "e⁻ + RuCp(SiH3)(CO)2 → Ru(SiH3)(CO)2 + Cp⁺ + 2 e⁻", "eV": {"ωB97M-V": 12.92, "PBE0-D3(BJ)": 12.79, "r²SCAN-D4": 12.69, "B2GP-PLYP-D3(BJ)": 13.24}, "agreement": "They agree on its sign, and span 0.55 eV (4% of ωB97M-V's).", "of_which_eV": {"zero-point": -0.17, "spin–orbit": -0.01}, "dissociation_energy_of_RuCp(SiH3)(CO)2⁺_into_these_in_ωB97M-V_eV": 5.14}, {"dissociative attachment": "e⁻ + RuCp(SiH3)(CO)2 → Ru(SiH3)(CO)2⁻ (rearranged) + Cp", "eV": {"ωB97M-V": 2.72, "PBE0-D3(BJ)": 2.51, "r²SCAN-D4": 2.34, "B2GP-PLYP-D3(BJ)": 2.67}, "agreement": "They agree on its sign, and span 0.38 eV (14% of ωB97M-V's).", "of_which_eV": {"zero-point": -0.3, "spin–orbit": 0.0}, "dissociation_energy_of_RuCp(SiH3)(CO)2⁻_into_these_in_ωB97M-V_eV": 2.95}, {"dissociative attachment": "e⁻ + RuCp(SiH3)(CO)2 → Ru(SiH3)(CO)2 + Cp⁻", "eV": {"ωB97M-V": 2.82, "PBE0-D3(BJ)": 2.81, "r²SCAN-D4": 2.81, "B2GP-PLYP-D3(BJ)": 3.22}, "agreement": "They agree on its sign, and span 0.41 eV (15% of ωB97M-V's).", "of_which_eV": {"zero-point": -0.25, "spin–orbit": -0.01}, "dissociation_energy_of_RuCp(SiH3)(CO)2⁻_into_these_in_ωB97M-V_eV": 3.05}, {"ion pair": "e⁻ + RuCp(SiH3)(CO)2 → Ru(SiH3)(CO)2⁺ (rearranged) + Cp⁻ + e⁻", "eV": {"ωB97M-V": 9.79, "PBE0-D3(BJ)": 9.95, "r²SCAN-D4": 9.95, "B2GP-PLYP-D3(BJ)": 10.1}, "agreement": "They agree on its sign, and span 0.31 eV (3% of ωB97M-V's).", "of_which_eV": {"zero-point": -0.24, "spin–orbit": 0.0}}]}, {"parts": [{"species": "RuCp(CO)2", "name": "dicarbonyl(cyclopentadienyl)ruthenium", "spins": {"RuCp(CO)2": "doublet", "RuCp(CO)2⁺": "singlet", "RuCp(CO)2⁻": "singlet"}, "in_ωB97M-V_eV": {"adiabatic ionisation energy": 6.78, "adiabatic electron affinity": 1.72}}, {"species": "SiH3", "name": "silyl radical", "spins": {"SiH3": "doublet", "SiH3⁺": "singlet", "SiH3⁻": "singlet"}, "in_ωB97M-V_eV": {"adiabatic ionisation energy": 7.97, "adiabatic electron affinity": 1.45}}], "thresholds": [{"bond dissociation energy at 0 K": "RuCp(SiH3)(CO)2 → RuCp(CO)2 + SiH3", "eV": {"ωB97M-V": 3.15, "PBE0-D3(BJ)": 3.05, "r²SCAN-D4": 2.96, "B2GP-PLYP-D3(BJ)": 3.35}, "agreement": "They agree on its sign, and span 0.39 eV (12% of ωB97M-V's).", "of_which_eV": {"zero-point": -0.15, "spin–orbit": 0.0}}, {"dissociative ionisation": "e⁻ + RuCp(SiH3)(CO)2 → RuCp(CO)2⁺ + SiH3 + 2 e⁻", "eV": {"ωB97M-V": 9.93, "PBE0-D3(BJ)": 9.99, "r²SCAN-D4": 10.01, "B2GP-PLYP-D3(BJ)": 10.24}, "agreement": "They agree on its sign, and span 0.31 eV (3% of ωB97M-V's).", "of_which_eV": {"zero-point": -0.13, "spin–orbit": -0.01}, "dissociation_energy_of_RuCp(SiH3)(CO)2⁺_into_these_in_ωB97M-V_eV": 2.15}, {"dissociative ionisation": "e⁻ + RuCp(SiH3)(CO)2 → RuCp(CO)2 + SiH3⁺ + 2 e⁻", "eV": {"ωB97M-V": 11.12, "PBE0-D3(BJ)": 11.28, "r²SCAN-D4": 11.3, "B2GP-PLYP-D3(BJ)": 11.36}, "agreement": "They agree on its sign, and span 0.24 eV (2% of ωB97M-V's).", "of_which_eV": {"zero-point": -0.13, "spin–orbit": 0.0}, "dissociation_energy_of_RuCp(SiH3)(CO)2⁺_into_these_in_ωB97M-V_eV": 3.35}, {"dissociative attachment": "e⁻ + RuCp(SiH3)(CO)2 → RuCp(CO)2⁻ + SiH3", "eV": {"ωB97M-V": 1.43, "PBE0-D3(BJ)": 1.28, "r²SCAN-D4": 1.1, "B2GP-PLYP-D3(BJ)": 1.19}, "agreement": "They agree on its sign, and span 0.33 eV (23% of ωB97M-V's).", "of_which_eV": {"zero-point": -0.2, "spin–orbit": 0.0}, "dissociation_energy_of_RuCp(SiH3)(CO)2⁻_into_these_in_ωB97M-V_eV": 1.66}, {"dissociative attachment": "e⁻ + RuCp(SiH3)(CO)2 → RuCp(CO)2 + SiH3⁻", "eV": {"ωB97M-V": 1.7, "PBE0-D3(BJ)": 1.74, "r²SCAN-D4": 1.69, "B2GP-PLYP-D3(BJ)": 2.11}, "agreement": "They agree on its sign, and span 0.42 eV (25% of ωB97M-V's).", "of_which_eV": {"zero-point": -0.2, "spin–orbit": 0.0}, "dissociation_energy_of_RuCp(SiH3)(CO)2⁻_into_these_in_ωB97M-V_eV": 1.94}, {"ion pair": "e⁻ + RuCp(SiH3)(CO)2 → RuCp(CO)2⁺ + SiH3⁻ + e⁻", "eV": {"ωB97M-V": 8.48, "PBE0-D3(BJ)": 8.68, "r²SCAN-D4": 8.74, "B2GP-PLYP-D3(BJ)": 9.0}, "agreement": "They agree on its sign, and span 0.52 eV (6% of ωB97M-V's).", "of_which_eV": {"zero-point": -0.18, "spin–orbit": -0.01}}]}, {"parts": [{"species": "RuCp(SiH3)(CO)", "name": "carbonyl(cyclopentadienyl)(silyl)ruthenium", "spins": {"RuCp(SiH3)(CO)": "singlet", "RuCp(SiH3)(CO)⁺": "doublet", "RuCp(SiH3)(CO)⁻": "doublet"}, "in_ωB97M-V_eV": {"adiabatic ionisation energy": 7.19, "adiabatic electron affinity, to RuCp(SiH3)(CO)⁻ (rearranged)": 1.29}, "notes": ["RuCp(SiH3)(CO) has 1 further Ru–H contact at a bonding distance (1.66 Å).", "RuCp(SiH3)(CO)⁻ has 1 stretched or broken Ru–H bond (3.33 Å)."]}, {"species": "CO", "name": "carbon monoxide", "spins": {"CO": "singlet", "CO⁺": "doublet"}, "in_ωB97M-V_eV": {"adiabatic ionisation energy": 14.21}, "notes": ["No form of CO⁻ was found that holds its electron and lies less than 1 eV above CO, in ωB97X-D3(BJ) and without zero-point energy."]}], "thresholds": [{"bond dissociation energy at 0 K": "RuCp(SiH3)(CO)2 → RuCp(SiH3)(CO) + CO", "eV": {"ωB97M-V": 1.8, "PBE0-D3(BJ)": 2.09, "r²SCAN-D4": 2.17, "B2GP-PLYP-D3(BJ)": 2.03}, "agreement": "They agree on its sign, and span 0.37 eV (21% of ωB97M-V's).", "of_which_eV": {"zero-point": -0.14, "spin–orbit": 0.0}}, {"dissociative ionisation": "e⁻ + RuCp(SiH3)(CO)2 → RuCp(SiH3)(CO)⁺ + CO + 2 e⁻", "eV": {"ωB97M-V": 8.99, "PBE0-D3(BJ)": 9.28, "r²SCAN-D4": 9.4, "B2GP-PLYP-D3(BJ)": 9.41}, "agreement": "They agree on its sign, and span 0.42 eV (5% of ωB97M-V's).", "of_which_eV": {"zero-point": -0.12, "spin–orbit": 0.0}, "dissociation_energy_of_RuCp(SiH3)(CO)2⁺_into_these_in_ωB97M-V_eV": 1.21}, {"dissociative ionisation": "e⁻ + RuCp(SiH3)(CO)2 → RuCp(SiH3)(CO) + CO⁺ + 2 e⁻", "eV": {"ωB97M-V": 16.02, "PBE0-D3(BJ)": 16.07, "r²SCAN-D4": 16.0, "B2GP-PLYP-D3(BJ)": 16.05}, "agreement": "They agree on its sign, and span 0.07 eV (0% of ωB97M-V's).", "of_which_eV": {"zero-point": -0.14, "spin–orbit": 0.0}, "dissociation_energy_of_RuCp(SiH3)(CO)2⁺_into_these_in_ωB97M-V_eV": 8.24}, {"dissociative attachment": "e⁻ + RuCp(SiH3)(CO)2 → RuCp(SiH3)(CO)⁻ (rearranged) + CO", "eV": {"ωB97M-V": 0.51, "PBE0-D3(BJ)": 0.76, "r²SCAN-D4": 0.76, "B2GP-PLYP-D3(BJ)": 0.83}, "of_which_eV": {"zero-point": -0.21, "spin–orbit": 0.0}}, {"ion pair": "e⁻ + RuCp(SiH3)(CO)2 → RuCp(SiH3)(CO)⁻ (rearranged) + CO⁺ + e⁻", "eV": {"ωB97M-V": 14.72, "PBE0-D3(BJ)": 14.74, "r²SCAN-D4": 14.6, "B2GP-PLYP-D3(BJ)": 14.85}, "agreement": "They agree on its sign, and span 0.25 eV (2% of ωB97M-V's).", "of_which_eV": {"zero-point": -0.2, "spin–orbit": 0.0}}]}], "notes": ["In ωB97M-V the lowest dissociative ionisation here is e⁻ + RuCp(SiH3)(CO)2 → RuCp(SiH3)(CO)⁺ + CO + 2 e⁻, at 8.99 eV. It's the lowest in the other methods too.", "In ωB97M-V the lowest dissociative attachment here is e⁻ + RuCp(SiH3)(CO)2 → RuCp(SiH3)(CO)⁻ (rearranged) + CO, at 0.51 eV. It's the lowest in the other methods too.", "Of the thresholds given, the lowest whose ion keeps its own bonds is e⁻ + RuCp(SiH3)(CO)2 → RuCp(CO)2⁻ + SiH3, at 1.43 eV."]}, "structures": [{"species": "RuCp(SiH3)(CO)2", "spin": "singlet", "in_ωB97X-D3(BJ)": {"parts": [{"part": "Ru", "count": 1, "Hirshfeld_charge_e": 0.25}, {"part": "Cp", "count": 1, "distances_Å": {"Ru–C": [2.235, 2.235, 2.241, 2.263, 2.263]}, "Hirshfeld_charge_e": 0.03}, {"part": "SiH3", "count": 1, "distances_Å": {"Ru–Si": 2.359}, "Hirshfeld_charge_e": -0.17}, {"part": "CO", "count": 2, "distances_Å": {"Ru–C": 1.868}, "Hirshfeld_charge_e": -0.06}], "angles_degrees": {"C–Ru–C": [91], "C–Ru–Cp": [131], "C–Ru–Si": [85], "Cp–Ru–Si": [118]}, "zero_point_energy_eV": 3.522, "atoms_Å": "Ru 0.000 0.000 0.000; C 0.316 -1.848 1.228; C 1.552 -1.484 0.617; C 1.944 -0.203 1.140; C 0.942 0.227 2.045; C -0.081 -0.784 2.091; H -0.231 -2.776 1.064; H 2.119 -2.092 -0.087; H 2.850 0.342 0.880; H 0.942 1.160 2.607; H -0.978 -0.763 2.707; Si -1.587 -1.297 -1.167; H -2.284 -0.599 -2.285; H -0.965 -2.516 -1.767; H -2.664 -1.797 -0.259; C 0.584 0.532 -1.693; O 0.961 0.840 -2.731; C -1.317 1.325 0.014; O -2.132 2.131 0.048"}}, {"species": "RuCp(SiH3)(CO)2⁺", "spin": "doublet", "⟨S²⟩_in_ωB97M-V": 0.75, "starts_relaxed": {"by the learned potential": 34, "by DFT": 3}, "in_ωB97X-D3(BJ)": {"parts": [{"part": "Ru", "count": 1, "Hirshfeld_charge_e": 0.36, "Hirshfeld_spin": 0.6}, {"part": "Cp", "count": 1, "distances_Å": {"Ru–C": [2.226, 2.227, 2.229, 2.23, 2.23]}, "Hirshfeld_charge_e": 0.36, "Hirshfeld_spin": 0.19}, {"part": "SiH3", "count": 1, "distances_Å": {"Ru–Si": 2.445}, "Hirshfeld_charge_e": 0.06, "Hirshfeld_spin": 0.02}, {"part": "CO", "count": 2, "distances_Å": {"Ru–C": 1.939}, "Hirshfeld_charge_e": 0.11, "Hirshfeld_spin": 0.09}], "angles_degrees": {"C–Ru–C": [99], "C–Ru–Cp": [130, 131], "C–Ru–Si": [80], "Cp–Ru–Si": [108]}, "zero_point_energy_eV": 3.534, "atoms_Å": "Ru 0.000 0.000 0.000; C 0.132 -1.956 1.062; C 1.421 -1.631 0.528; C 1.863 -0.427 1.150; C 0.844 0.001 2.064; C -0.225 -0.939 2.006; H -0.437 -2.861 0.852; H 1.973 -2.218 -0.207; H 2.808 0.082 0.956; H 0.876 0.894 2.690; H -1.144 -0.907 2.592; Si -1.631 -1.440 -1.115; H -2.276 -0.652 -2.189; H -0.920 -2.603 -1.692; H -2.641 -1.869 -0.121; C 0.523 0.253 -1.849; O 0.855 0.359 -2.926; C -1.557 1.154 0.032; O -2.481 1.804 0.088"}}, {"species": "RuCp(SiH3)(CO)2⁻", "spin": "doublet", "⟨S²⟩_in_ωB97M-V": 0.76, "starts_relaxed": {"by the learned potential": 30, "by DFT": 3}, "in_ωB97X-D3(BJ)": {"parts": [{"part": "Ru", "count": 1, "Hirshfeld_spin": 0.4}, {"part": "Cp", "count": 1, "distances_Å": {"Ru–C": [2.461, 2.462, 2.536, 2.598, 2.665]}, "Hirshfeld_spin": 0.18}, {"part": "SiH3", "count": 1, "distances_Å": {"Ru–Si": 2.311}, "Hirshfeld_charge_e": -0.27, "Hirshfeld_spin": 0.02}, {"part": "CO", "count": 1, "distances_Å": {"Ru–C": 1.884}, "Hirshfeld_charge_e": -0.29, "Hirshfeld_spin": 0.32}, {"part": "CO", "count": 1, "distances_Å": {"Ru–C": 1.818}, "Hirshfeld_charge_e": -0.24, "Hirshfeld_spin": 0.09}], "angles_degrees": {"C–Ru–C": [97], "C–Ru–Cp": [124, 131], "C–Ru–Si": [84, 87], "Cp–Ru–Si": [121]}, "zero_point_energy_eV": 3.393, "atoms_Å": "Ru 0.000 0.000 0.000; C 0.730 -1.661 1.662; C 1.955 -1.423 0.951; C 2.367 -0.098 1.220; C 1.386 0.511 2.062; C 0.405 -0.479 2.381; H 0.176 -2.601 1.688; H 2.458 -2.136 0.296; H 3.225 0.408 0.775; H 1.418 1.529 2.453; H -0.463 -0.340 3.027; Si -1.330 -1.551 -1.078; H -2.115 -1.088 -2.274; H -0.553 -2.730 -1.608; H -2.381 -2.215 -0.221; C 0.597 0.545 -1.702; O 0.576 0.993 -2.785; C -1.517 1.002 0.038; O -2.470 1.673 -0.022"}}], "notes_on_the_results": {"doubts": ["The methods disagree on the form of Ru(SiH3)(CO)2⁻: another is lower in B2GP-PLYP-D3(BJ), by up to 0.13 eV."]}, "run_times": ["ωB97X-D3(BJ) relaxations of a neutral species, with its vibrations, and its single points in four functionals and with spin–orbit coupling, and its ions at that structure, its Hartree–Fock orbitals and its dipole in small fields, in PySCF (19 atoms): 1,254 s on 16 vCPUs (AMD EPYC).", "search over the ions' shapes, conformers and spins, with the learned potential OrbMol-v2, 6 runs (4 to 19 atoms): 14 to 200 s each on 4 vCPUs (AMD EPYC, Intel Xeon).", "ωB97X-D3(BJ) relaxations of a cation, with its vibrations, and its single points in four functionals and with spin–orbit coupling, in PySCF (19 atoms): 1,757 s on 16 vCPUs (Intel Xeon).", "ωB97X-D3(BJ) relaxations of an anion, with its vibrations, and its single points in four functionals and with spin–orbit coupling, in PySCF (19 atoms): 5,558 s on 16 vCPUs (AMD EPYC).", "ωB97X-D3(BJ) relaxations of a neutral species, with its vibrations, and its single points in four functionals and with spin–orbit coupling, and its ions at that structure, its Hartree–Fock orbitals and its dipole in small fields, in PySCF, 3 runs (9 to 17 atoms): 1,158 to 1,890 s each on 8 vCPUs (AMD EPYC).", "ωB97X-D3(BJ) relaxations of a cation, with its vibrations, and its single points in four functionals and with spin–orbit coupling, in PySCF, 3 runs (9 to 17 atoms): 665 to 1,953 s each on 8 vCPUs (AMD EPYC).", "ωB97X-D3(BJ) relaxations of an anion, with its vibrations, and its single points in four functionals and with spin–orbit coupling, in PySCF, 3 runs (9 to 17 atoms): 1,018 to 3,052 s each on 8 vCPUs (AMD EPYC).", "ωB97X-D3(BJ) relaxations of a cation, with its vibrations, and its single points in four functionals and with spin–orbit coupling, in PySCF, 4 runs (2 to 10 atoms): 26 to 537 s each on 4 vCPUs (AMD EPYC).", "ωB97X-D3(BJ) relaxations of an anion, with its vibrations, and its single points in four functionals and with spin–orbit coupling, in PySCF, 3 runs (4 to 10 atoms): 55 to 541 s each on 4 vCPUs (AMD EPYC).", "ωB97X-D3(BJ) relaxations of a neutral species, with its vibrations, and its single points in four functionals and with spin–orbit coupling, and its ions at that structure, its Hartree–Fock orbitals and its dipole in small fields, in PySCF, 3 runs (2 to 10 atoms): 21 to 519 s each on 4 vCPUs (AMD EPYC, Intel Xeon).", "ωB97X-D3(BJ) relaxations of an anion, with a single point in ωB97M-V, in PySCF (17 atoms): 385 s on 8 vCPUs (AMD EPYC).", "ωB97X-D3(BJ) relaxations of an anion, in PySCF (2 atoms): 14 s on 4 vCPUs (AMD EPYC)."]}